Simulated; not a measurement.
{"title": "The residual resistivity of Ru (hcp) with C between the sites, 12.0 for each 100 of all its sites", "composition, at.%": {"Ru": 89.3, "C": 10.7}, "the perfect crystal": "Ru (hcp), P6_3/mmc (194)", "series": ["The residual resistivity of Ru (hcp) with C between the sites", "The residual resistivity of Ru (hcp) with defects, about 12 for each 100 of all the crystal's sites", "The residual resistivity of conductors with C between the sites, about 12 for each 100 of all the crystal's sites"], "method": "The Kubo–Greenwood formula, summed by our own script on the levels and velocities of plane-wave PAW DFT in VASP 6.6.1, in r²SCAN, PBEsol and LDA, all on structures that PBEsol relaxed at 520 eV on 2×2×2 k-points. Each method has one self-consistent run on each cell, on 8 other inequivalent k-points, at 400 eV, with a Gaussian smearing of 0.1 eV and the PBE PAW datasets C and Ru. The runs have no spin, and no moments were tried. A periodic cell conducts perfectly by itself, so each one's conductivity, as a mean over directions, was summed with an added scattering rate η of 0.1 to 0.5 eV (a Lorentzian's half width), and fitted to 1/(ρ + aη) + cη. The result is the cells' mean ρ, and the extrapolation is our own. The atoms are at rest, so it leaves out phonons, as well as grain boundaries, surfaces, spin–orbit coupling and localisation beyond the cell.", "structures found by": "Three supercells of different shapes each had 192 Ru sites. In each, 23 C atoms were put at random, but at least 2.45 Å apart, on images of one place. That place is the lowest that the learned potential PET-MAD found for a lone one, by relaxing it from 4 holes and points between neighbours. Each cell was shaken and relaxed on PET-MAD, and PBEsol then relaxed its atoms and its cell. The disorder is frozen in, and wasn't annealed. We didn't calculate whether the crystal would hold so much, or would hold it in this form, so a real film may instead have other defects, clusters or a second phase.", "our tests": "We compared about 680 of our results with about 3 defects for each 100 sites, in PBEsol, with the dilute limit by another method and program, which they needn't match exactly. In hosts with ample carriers, about 530 defects with no spin gave a median of 0.99 times that limit, with four fifths between 0.78 and 1.22 times, and all between 0.3 and 2.5. Another 70 weak scatterers, whose limit is under 5 µΩ·cm, gave 0.8 to 2.3 times, and 34 that were run with spin 0.2 to 1.9. In semimetals and other hosts with few carriers, 46 gave 0.1 to 3.3 times. That leaves out the cases that we call unresolved and ten whose guests lay in another place, and no larger amount was compared. The functionals share these errors, so their spread is no bound on them.", "lab check": "This method narrowly passed its lab check on crystals. r²SCAN (or PBEsol, for three with moments) was off by a factor of 1.32 on average, where our limit for passing is 1.35, against the measured residual resistivities of 21 crystals with 2 to 26% of vacancies or solutes. It gave 0.6 to 1.3 times the measured value, but 3.5 times for one nitride whose perfect crystal is unstable. It put in the right order all ten pairs that differ only in amount, and whose measured values differ by over 20%. None had interstitials or exchanged atoms, and none was of NiAl, TiN, Ru, Mo, Rh or Ir.", "results": {"r²SCAN": {"the residual resistivity, in µΩ·cm": 40.7, "the same from each cell alone, µΩ·cm": [41.7, 38.9, 41.5], "the same from η of 0.2 to 0.6 eV, µΩ·cm": 41.8, "the same for the perfect crystal, which should give zero, µΩ·cm": 0.3, "states at the Fermi level, per eV and atom": 0.85, "the perfect crystal's states there": 0.83}, "PBEsol": {"the residual resistivity, in µΩ·cm": 40.4, "the same from each cell alone, µΩ·cm": [41.2, 38.7, 41.3], "the same from η of 0.2 to 0.6 eV, µΩ·cm": 41.5, "the same for the perfect crystal, which should give zero, µΩ·cm": 0.3, "states at the Fermi level, per eV and atom": 0.88, "the perfect crystal's states there": 0.85}, "LDA": {"the residual resistivity, in µΩ·cm": 40.2, "the same from each cell alone, µΩ·cm": [41.0, 38.5, 41.0], "the same from η of 0.2 to 0.6 eV, µΩ·cm": 41.3, "the same for the perfect crystal, which should give zero, µΩ·cm": 0.3, "states at the Fermi level, per eV and atom": 0.88, "the perfect crystal's states there": 0.86}}, "the methods' range, as % of their mean": 1, "the resistivity over the number of defects for each 100 of all the sites, µΩ·cm": {"r²SCAN": 3.4, "PBEsol": 3.4, "LDA": 3.4}, "each element's rough share of the states at the Fermi level within the atoms' spheres, in r²SCAN, %": {"Ru": 99, "C": 1}, "the relaxed cells, in PBEsol": {"density, g/cm³": 12.0, "the perfect crystal's density, g/cm³": 12.7, "swelling over the perfect crystal with as many sites, % by volume (unsure by 0.5 points or more)": 6.9, "a guest's mean number of host atoms within 1.25 times its distance from the second nearest": {"Ru": 6.0}, "the largest principal strain of any cell against the perfect crystal, at equal volumes, % (unsure by up to 2 points)": 1.2, "rms move of the atoms from their sites, Å": 0.12, "shortest and typical distance from an atom of the first element to the nearest of the second, Å": {"C–C": [2.62, 2.81], "C–Ru": [1.94, 1.98], "Ru–Ru": [2.51, 2.6]}}, "the first cell": {"vectors, Å": [[5.468, -9.479, -8.72], [10.971, 0.004, 8.738], [-5.47, -9.475, 8.714]], "atoms, Å": [["C", 6.87, -7.08, 4.38], ["C", 4.16, -7.14, 8.78], ["C", 12.33, -11.86, 4.39], ["C", 8.18, -9.48, 6.59], ["C", 5.55, -4.8, 4.37], ["C", 12.33, -7.07, 2.24], ["C", 8.08, -14.22, 0.01], ["C", 1.38, -16.58, -2.14], ["C", 4.11, -2.36, 4.46], ["C", 11.07, -9.41, -0.01], ["C", 5.49, -9.5, -6.56], ["C", 2.76, -9.46, 8.74], ["C", 5.49, -4.74, 8.71], ["C", 1.38, -7.11, 6.47], ["C", 8.18, -9.45, -0.05], ["C", 2.72, -14.21, 2.19], ["C", 2.73, -9.5, -0.02], ["C", 2.73, -4.77, 2.08], ["C", 5.5, -9.49, 15.28], ["C", 1.39, -7.09, -2.18], ["C", 6.85, -11.85, 2.28], ["C", 9.6, -11.85, -0.02], ["C", 6.85, -11.82, 10.9], ["Ru", 1.28, -15.05, 1.07], ["Ru", 2.76, -15.88, 3.31], ["Ru", -0.06, -12.62, 1.09], ["Ru", 1.29, -13.36, 3.32], ["Ru", 0.0, -12.64, 5.47], ["Ru", 1.39, -13.4, 7.61], ["Ru", -1.35, -10.25, 5.47], ["Ru", 0.0, -11.06, 7.6], ["Ru", -2.63, -7.94, 5.41], ["Ru", -1.34, -8.72, 7.67], ["Ru", 2.8, -17.4, 1.11], ["Ru", 4.1, -18.12, 3.26], ["Ru", 4.11, -15.0, 5.48], ["Ru", 5.46, -15.76, 7.61], ["Ru", 2.77, -12.58, 1.06], ["Ru", 4.14, -13.41, 3.38], ["Ru", 2.73, -12.66, 5.45], ["Ru", 4.09, -13.42, 7.59], ["Ru", 1.31, -10.38, 1.17], ["Ru", 2.73, -11.06, 3.31], ["Ru", 1.34, -10.32, 5.4], ["Ru", 2.72, -11.12, 7.57], ["Ru", 1.31, -10.31, 9.83], ["Ru", 2.76, -11.05, 11.96], ["Ru", -0.04, -7.87, 1.18], ["Ru", 1.35, -8.72, 3.24], ["Ru", -0.09, -7.97, 5.36], ["Ru", 1.29, -8.76, 7.59], ["Ru", 0.0, -7.85, 9.87], ["Ru", 1.37, -8.69, 12.04], ["Ru", -1.39, -5.51, 5.42], ["Ru", -0.09, -6.32, 7.62], ["Ru", 4.21, -15.04, 1.12], ["Ru", 5.5, -15.8, 3.39], ["Ru", 2.8, -12.72, -3.24], ["Ru", 4.09, -13.46, -1.12], ["Ru", 6.84, -15.0, 5.55], ["Ru", 8.23, -15.79, 7.63], ["Ru", 5.41, -12.61, 1.05], ["Ru", 6.8, -13.51, 3.44], ["Ru", 5.46, -12.63, 5.54], ["Ru", 6.86, -13.39, 7.62], ["Ru", 5.42, -12.67, 9.76], ["Ru", 6.87, -13.47, 12.04], ["Ru", 4.15, -10.23, -3.27], ["Ru", 5.46, -11.11, -1.18], ["Ru", 4.15, -10.34, 1.11], ["Ru", 5.35, -11.06, 3.37], ["Ru", 4.09, -10.29, 5.44], ["Ru", 5.45, -11.09, 7.64], ["Ru", 4.17, -10.32, 9.86], ["Ru", 5.43, -11.0, 12.07], ["Ru", 2.82, -7.98, -3.29], ["Ru", 4.21, -8.66, -1.14], ["Ru", 2.73, -7.83, 1.06], ["Ru", 4.07, -8.74, 3.17], ["Ru", 2.79, -8.04, 5.33], ["Ru", 4.28, -8.73, 7.56], ["Ru", 2.64, -7.83, 9.98], ["Ru", 4.12, -8.71, 12.01], ["Ru", 8.21, -17.34, 5.39], ["Ru", 9.49, -18.08, 7.63], ["Ru", 1.26, -5.61, 1.03], ["Ru", 2.68, -6.45, 3.24], ["Ru", 1.31, -5.46, 5.33], ["Ru", 2.81, -6.29, 7.54], ["Ru", 6.76, -15.09, 1.22], ["Ru", 8.17, -15.73, 3.42], ["Ru", -0.03, -3.19, 1.06], ["Ru", 1.25, -3.93, 3.2], ["Ru", 5.41, -12.68, -3.32], ["Ru", 6.74, -13.38, -1.19], ["Ru", 9.64, -14.98, 9.85], ["Ru", -0.02, -15.75, 3.29], ["Ru", 8.23, -12.67, 5.53], ["Ru", 9.58, -13.44, 7.69], ["Ru", 8.3, -12.73, 9.83], ["Ru", -1.33, -13.45, 3.3], ["Ru", 6.76, -10.26, 1.07], ["Ru", 8.29, -11.0, 3.44], ["Ru", 6.74, -10.35, 5.5], ["Ru", 8.25, -11.15, 7.71], ["Ru", 6.84, -10.15, 9.82], ["Ru", 8.32, -11.03, 12.03], ["Ru", 6.97, -10.33, 14.17], ["Ru", -2.67, -11.07, 7.58], ["Ru", 5.47, -7.87, -3.35], ["Ru", 6.78, -8.63, -1.21], ["Ru", 5.48, -7.88, 1.01], ["Ru", 6.81, -8.73, 3.23], ["Ru", 5.35, -8.0, 5.36], ["Ru", 6.81, -8.6, 7.69], ["Ru", 5.58, -7.92, 9.95], ["Ru", 6.88, -8.67, 12.07], ["Ru", 5.4, -7.82, 14.12], ["Ru", -3.97, -8.76, 7.71], ["Ru", 4.18, -5.49, -3.27], ["Ru", 5.5, -6.34, -1.17], ["Ru", 4.2, -5.58, 0.94], ["Ru", 5.41, -6.41, 3.13], ["Ru", 4.02, -5.65, 5.32], ["Ru", 5.56, -6.39, 7.51], ["Ru", 4.05, -5.54, 10.05], ["Ru", 5.52, -6.28, 12.06], ["Ru", 9.57, -14.96, 5.49], ["Ru", 10.87, -15.72, 7.66], ["Ru", -2.71, -12.64, 5.46], ["Ru", 4.14, -3.95, -1.12], ["Ru", 2.78, -3.06, 0.99], ["Ru", 4.13, -3.95, 3.2], ["Ru", 2.55, -3.22, 5.35], ["Ru", 4.03, -3.9, 7.39], ["Ru", 8.29, -12.68, 1.24], ["Ru", 9.59, -13.44, 3.43], ["Ru", 1.48, -0.87, 1.06], ["Ru", 2.72, -1.51, 3.26], ["Ru", 6.79, -10.24, -3.33], ["Ru", 8.1, -11.11, -1.24], ["Ru", -0.02, -17.28, 1.07], ["Ru", 6.94, -8.63, -5.44], ["Ru", 10.89, -12.67, 5.56], ["Ru", 1.35, -13.39, -1.05], ["Ru", 9.65, -10.22, 1.22], ["Ru", 10.86, -10.97, 3.36], ["Ru", 9.68, -10.24, 5.53], ["Ru", 10.95, -11.1, 7.7], ["Ru", 9.65, -10.28, 9.86], ["Ru", -0.04, -11.09, 3.31], ["Ru", 8.22, -7.89, -3.28], ["Ru", 9.59, -8.53, -1.17], ["Ru", 8.19, -7.8, 1.12], ["Ru", 9.53, -8.71, 3.33], ["Ru", 8.33, -7.8, 5.5], ["Ru", 9.62, -8.67, 7.8], ["Ru", 8.2, -7.9, 9.89], ["Ru", -1.38, -8.73, 3.23], ["Ru", 1.37, -14.99, 5.45], ["Ru", 8.22, -6.28, -1.12], ["Ru", 6.84, -5.53, 1.01], ["Ru", 8.32, -6.24, 3.21], ["Ru", 7.07, -5.41, 5.53], ["Ru", 8.29, -6.31, 7.72], ["Ru", 6.93, -5.55, 9.86], ["Ru", 8.22, -6.33, 12.04], ["Ru", 12.33, -14.94, 5.48], ["Ru", 2.81, -15.77, -1.03], ["Ru", 5.52, -3.12, 1.03], ["Ru", 6.97, -3.89, 3.16], ["Ru", 5.73, -3.1, 5.44], ["Ru", 6.97, -3.91, 7.66], ["Ru", 11.04, -12.62, 1.25], ["Ru", 12.37, -13.54, 3.3], ["Ru", -1.35, -10.28, 9.8], ["Ru", 5.56, -1.52, 3.25], ["Ru", 9.61, -10.13, -3.28], ["Ru", 11.06, -11.09, -1.15], ["Ru", 12.32, -10.19, 5.52], ["Ru", 2.74, -11.15, -1.15], ["Ru", 10.86, -7.82, 1.16], ["Ru", 12.37, -8.75, 3.32], ["Ru", 10.93, -7.92, 5.4], ["Ru", 1.22, -8.72, -1.03], ["Ru", 9.57, -5.48, 1.03], ["Ru", 10.9, -6.18, 3.36], ["Ru", 9.61, -5.45, 5.51], ["Ru", 10.87, -6.32, 7.68], ["Ru", 9.6, -5.52, 9.86], ["Ru", -0.07, -6.34, 3.25], ["Ru", 2.78, -12.65, 9.76], ["Ru", 9.58, -3.96, 3.27], ["Ru", 8.32, -3.11, 5.41], ["Ru", 9.63, -3.93, 7.66], ["Ru", 8.3, -3.12, 9.83], ["Ru", -1.34, -3.98, 3.24], ["Ru", 6.93, -0.75, 5.4], ["Ru", 8.24, -1.6, 7.62], ["Ru", 12.45, -10.35, 1.12], ["Ru", 13.77, -11.02, 3.3], ["Ru", 5.49, -17.36, 5.42], ["Ru", 12.41, -8.6, -1.17], ["Ru", 13.78, -7.89, 1.1], ["Ru", 4.06, -8.67, -5.43], ["Ru", 6.85, -14.94, 9.74], ["Ru", 13.8, -6.24, 3.35], ["Ru", 12.36, -5.39, 5.49], ["Ru", 2.87, -6.23, -1.16], ["Ru", 11.0, -3.19, 5.47], ["Ru", 1.37, -3.9, -1.09], ["Ru", 4.05, -10.25, 14.16], ["Ru", 11.0, -1.67, 7.66], ["Ru", 15.01, -10.29, 1.03], ["Ru", 5.45, -11.18, -5.44]]}, "run_times": ["relaxations with the learned potential PET-MAD, and not DFT, 5 runs (57 to 215 atoms): 36 to 74 s each on 4 vCPUs (AMD EPYC).", "PBEsol relaxation, in VASP, 4 runs (192 to 215 atoms): 1,286 to 6,981 s each on 32 vCPUs (AMD EPYC, Intel Xeon).", "r²SCAN single point with optical matrix elements, in VASP, 6 runs (192 to 215 atoms): 2,486 to 4,117 s each on 32 vCPUs (AMD EPYC, Intel Xeon).", "PBEsol single point with optical matrix elements, in VASP, 6 runs (192 to 215 atoms): 1,795 to 2,686 s each on 32 vCPUs (AMD EPYC, Intel Xeon).", "LDA single point with optical matrix elements, in VASP, 6 runs (192 to 215 atoms): 1,933 to 3,074 s each on 32 vCPUs (AMD EPYC, Intel Xeon)."]}